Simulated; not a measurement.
{"material": "Ge/Si₀.₅₉₃₇₅Ge₀.₄₀₆₂₅ on Si₀.₅₉₃₇₅Ge₀.₄₀₆₂₅(001)", "family": "junctions of silicon, germanium and tin", "design": {"substrate": "Si0.59375Ge0.40625", "face": "001", "first": "Ge", "second": "Si0.59375Ge0.40625"}, "junction": "Ge/Si₀.₅₉₃₇₅Ge₀.₄₀₆₂₅ on Si₀.₅₉₃₇₅Ge₀.₄₀₆₂₅(001)", "substrate": "Si0.59375Ge0.40625", "face": "001", "method": "VASP. Each layer is strained to the substrate's lattice and relaxed in r²SCAN+rVV10. Its band edges are HSE06's, plus the shift that spin–orbit coupling gives the valence edge in r²SCAN. A superlattice of the two, relaxed in r²SCAN, lines them up. An alloy's conduction edge is the centre of its lowest unfolded valley. Its valence edge comes from the centre of its cell's three top levels, split again by the standard three-band formula, with its parents' calculated splitting under this strain and the cell's own strength of spin–orbit coupling.", "check_against_measurements": {"summary": "Against 19 measured junctions on (001), the barrier for holes missed by 0.10 eV on average, which passed narrowly. Most were measured by only one laboratory each, 17 have pure silicon as one side, and only three differ in tin, by up to 10%. The four barriers for electrons all join silicon to alloys with at most 35% germanium, so those in germanium-rich or tin alloys are unchecked, as are junctions of germanium with its tin alloys, the (110) face and the gaps.", "properties": {"barrier for holes": {"bar": "met", "least_change_taken_as_resolved": "0.2 eV"}, "barrier for electrons": {"bar": "missed, with only four measured junctions against the six needed, though those were 0.05 eV off on average", "least_change_taken_as_resolved": "0.2 eV"}}}, "limits": "The atoms are at rest and the interfaces abrupt. Each layer is taken as coherent and uniform, whether or not it could be grown so. This method's gaps are mostly too small, by up to about 0.3 eV in cubic III–V compounds, 0.5 in cubic II–VI ones and 0.9 in ZnO, so it can close a narrow gap that is really open. Against the centre of the top levels in cells of 256 atoms, in r²SCAN without spin–orbit coupling, an alloy's valence edge was mostly within 0.04 eV, but up to 0.12 too low in alloys of very unlike anions, whose highest, partly localised level lay up to 0.18 above it. The small cell also mixes the valleys, so the conduction edge can lie 0.3 eV above the cell's lowest level, and is then uncertain by about 0.1.", "definition": "A barrier is the step in energy that a carrier meets in passing from the first layer into the second, as the mean of the superlattice's two interfaces. For electrons it is the second layer's conduction edge less the first's, and for holes the first layer's valence edge less the second's.", "barriers_eV": {"HSE06": {"electrons": -0.305, "holes": 0.573}, "HSE06 with spin–orbit coupling": {"electrons": -0.305, "holes": 0.618}}, "alignment_as_calculated": "of type II, with electrons in the second layer and holes in the first, whose edges lie 0.36 eV apart", "first_layer": {"material": "Ge", "cell": "four atoms", "unstrained_a_by_Vegards_law_A": 5.65, "mean_strain_in_plane_percent": -2.28, "strain_along_growth_axis_percent": 1.71, "mean_tensile_stress_in_plane_GPa": -3.6, "mean_bond_lengths_A": {"Ge–Ge": 2.424}, "band_gap_eV": {"HSE06": 0.762, "HSE06 with spin–orbit coupling": 0.664}, "HSE06_valleys_above_conduction_edge_eV": {"Δ": [0.0, 0.0, 0.4], "L": [0.0, 0.0, 0.0, 0.0], "X": [0.22, 0.22, 0.57], "Γ": [0.31]}, "r2SCAN_splitting_of_top_two_valence_bands_eV": 0.134, "structure_before_relaxing": {"cell_A": [[3.904, 0.0, 0.0], [0.0, 3.904, 0.0], [0.0, 0.0, 5.774]], "symbols": ["Ge", "Ge", "Ge", "Ge"], "positions_A": [[0.0, 0.0, 0.722], [1.952, 0.0, 2.165], [1.952, 1.952, 3.609], [0.0, 1.952, 5.052]]}, "structure_after_relaxing": {"cell_A": [[3.904, 0.0, 0.0], [0.0, 3.904, 0.0], [0.0, 0.0, 5.747]], "symbols": ["Ge", "Ge", "Ge", "Ge"], "positions_A": [[0.0, -0.0, 0.718], [1.952, 0.0, 2.155], [1.952, 1.952, 3.592], [-0.0, 1.952, 5.028]]}}, "second_layer": {"material": "Si0.59375Ge0.40625", "cell": "one special quasirandom structure of 32 atoms", "unstrained_a_by_Vegards_law_A": 5.521, "mean_strain_in_plane_percent": 0.0, "strain_along_growth_axis_percent": -0.24, "mean_tensile_stress_in_plane_GPa": 0.3, "mean_bond_lengths_A": {"Ge–Ge": 2.432, "Si–Ge": 2.397, "Si–Si": 2.358}, "band_gap_eV": {"HSE06": 1.03, "HSE06 with spin–orbit coupling": 0.978}, "HSE06_valleys_above_conduction_edge_eV": {"Δ": [0.05, 0.05, 0.0], "X": [0.16, 0.15, 0.11], "L": [0.59, 0.57, 0.59, 0.58], "Γ": [1.75]}, "splitting_of_top_two_valence_bands_from_its_parents_under_this_strain_eV": 0.0, "small_cells_own_highest_level_above_the_valence_edge_eV": 0.009, "structure_before_relaxing": {"cell_A": [[7.808, 0.0, 0.0], [0.0, 7.808, 0.0], [0.0, 0.0, 11.042]], "symbols": ["Ge", "Si", "Si", "Si", "Ge", "Ge", "Si", "Si", "Ge", "Si", "Si", "Si", "Si", "Si", "Si", "Ge", "Ge", "Si", "Ge", "Si", "Si", "Ge", "Ge", "Ge", "Si", "Si", "Si", "Ge", "Si", "Ge", "Ge", "Si"], "positions_A": [[0.0, 0.0, 0.69], [1.952, 0.0, 2.07], [1.952, 1.952, 3.451], [0.0, 1.952, 4.831], [0.0, 0.0, 6.211], [1.952, 0.0, 7.591], [1.952, 1.952, 8.972], [0.0, 1.952, 10.352], [0.0, 3.904, 0.69], [1.952, 3.904, 2.07], [1.952, 5.856, 3.451], [0.0, 5.856, 4.831], [0.0, 3.904, 6.211], [1.952, 3.904, 7.591], [1.952, 5.856, 8.972], [0.0, 5.856, 10.352], [3.904, 0.0, 0.69], [5.856, 0.0, 2.07], [5.856, 1.952, 3.451], [3.904, 1.952, 4.831], [3.904, 0.0, 6.211], [5.856, 0.0, 7.591], [5.856, 1.952, 8.972], [3.904, 1.952, 10.352], [3.904, 3.904, 0.69], [5.856, 3.904, 2.07], [5.856, 5.856, 3.451], [3.904, 5.856, 4.831], [3.904, 3.904, 6.211], [5.856, 3.904, 7.591], [5.856, 5.856, 8.972], [3.904, 5.856, 10.352]]}, "structure_after_relaxing": {"cell_A": [[7.808, 0.0, 0.0], [0.0, 7.808, 0.0], [0.0, 0.0, 11.015]], "symbols": ["Ge", "Si", "Si", "Si", "Ge", "Ge", "Si", "Si", "Ge", "Si", "Si", "Si", "Si", "Si", "Si", "Ge", "Ge", "Si", "Ge", "Si", "Si", "Ge", "Ge", "Ge", "Si", "Si", "Si", "Ge", "Si", "Ge", "Ge", "Si"], "positions_A": [[0.015, 0.026, 0.714], [1.948, 0.003, 2.121], [1.963, 1.96, 3.448], [0.032, 1.984, 4.802], [0.014, -0.007, 6.142], [1.978, 0.0, 7.593], [1.932, 1.984, 8.946], [0.03, 1.957, 10.323], [0.011, 3.879, 0.72], [1.976, 3.902, 2.096], [1.932, 5.849, 3.427], [0.009, 5.823, 4.781], [0.038, 3.91, 6.164], [1.95, 3.903, 7.563], [1.984, 5.823, 8.939], [0.033, 5.852, 10.315], [3.889, -0.031, 0.721], [5.86, -0.02, 2.09], [5.845, 1.963, 3.454], [3.87, 1.956, 4.831], [3.89, 0.025, 6.167], [5.83, 0.004, 7.54], [5.878, 1.961, 8.967], [3.873, 1.985, 10.351], [3.892, 3.932, 0.726], [5.832, 3.925, 2.065], [5.877, 5.845, 3.432], [3.896, 5.853, 4.809], [3.868, 3.88, 6.186], [5.86, 3.899, 7.51], [5.821, 5.846, 8.959], [3.87, 5.822, 10.344]]}}, "superlattice_before_relaxing": {"cell_A": [[7.808, 0.0, 0.0], [0.0, 7.808, 0.0], [0.0, 0.0, 33.762]], "symbols": ["Ge", "Ge", "Ge", "Ge", "Ge", "Ge", "Ge", "Ge", "Ge", "Ge", "Ge", "Ge", "Ge", "Ge", "Ge", "Ge", "Ge", "Ge", "Ge", "Ge", "Ge", "Ge", "Ge", "Ge", "Ge", "Ge", "Ge", "Ge", "Ge", "Ge", "Ge", "Ge", "Ge", "Ge", "Ge", "Ge", "Ge", "Ge", "Ge", "Ge", "Ge", "Ge", "Ge", "Ge", "Ge", "Ge", "Ge", "Ge", "Ge", "Si", "Si", "Si", "Ge", "Ge", "Si", "Si", "Ge", "Si", "Si", "Si", "Si", "Si", "Si", "Ge", "Ge", "Si", "Ge", "Si", "Si", "Ge", "Ge", "Ge", "Si", "Si", "Si", "Ge", "Si", "Ge", "Ge", "Si", "Ge", "Si", "Si", "Si", "Ge", "Si", "Si", "Si", "Ge", "Si", "Ge", "Si", "Si", "Si", "Si", "Ge"], "positions_A": [[0.0, 0.0, 0.718], [1.952, 0.0, 2.155], [1.952, 1.952, 3.592], [0.0, 1.952, 5.028], [0.0, 0.0, 6.465], [1.952, 0.0, 7.902], [1.952, 1.952, 9.338], [0.0, 1.952, 10.775], [0.0, 0.0, 12.212], [1.952, 0.0, 13.648], [1.952, 1.952, 15.085], [0.0, 1.952, 16.521], [0.0, 3.904, 0.718], [1.952, 3.904, 2.155], [1.952, 5.856, 3.592], [0.0, 5.856, 5.028], [0.0, 3.904, 6.465], [1.952, 3.904, 7.902], [1.952, 5.856, 9.338], [0.0, 5.856, 10.775], [0.0, 3.904, 12.212], [1.952, 3.904, 13.648], [1.952, 5.856, 15.085], [0.0, 5.856, 16.521], [3.904, 0.0, 0.718], [5.856, 0.0, 2.155], [5.856, 1.952, 3.592], [3.904, 1.952, 5.028], [3.904, 0.0, 6.465], [5.856, 0.0, 7.902], [5.856, 1.952, 9.338], [3.904, 1.952, 10.775], [3.904, 0.0, 12.212], [5.856, 0.0, 13.648], [5.856, 1.952, 15.085], [3.904, 1.952, 16.521], [3.904, 3.904, 0.718], [5.856, 3.904, 2.155], [5.856, 5.856, 3.592], [3.904, 5.856, 5.028], [3.904, 3.904, 6.465], [5.856, 3.904, 7.902], [5.856, 5.856, 9.338], [3.904, 5.856, 10.775], [3.904, 3.904, 12.212], [5.856, 3.904, 13.648], [5.856, 5.856, 15.085], [3.904, 5.856, 16.521], [0.015, 0.026, 17.954], [1.948, 0.003, 19.361], [1.963, 1.96, 20.687], [0.032, 1.984, 22.042], [0.014, 7.8, 23.382], [1.978, 0.0, 24.833], [1.932, 1.984, 26.186], [0.03, 1.957, 27.563], [0.011, 3.879, 17.959], [1.976, 3.902, 19.335], [1.932, 5.849, 20.666], [0.009, 5.823, 22.021], [0.038, 3.91, 23.404], [1.95, 3.903, 24.803], [1.984, 5.823, 26.179], [0.033, 5.852, 27.555], [3.889, 7.777, 17.961], [5.86, 7.788, 19.33], [5.845, 1.963, 20.694], [3.87, 1.956, 22.07], [3.89, 0.025, 23.407], [5.83, 0.004, 24.78], [5.878, 1.961, 26.206], [3.873, 1.985, 27.59], [3.892, 3.932, 17.965], [5.832, 3.925, 19.304], [5.877, 5.845, 20.671], [3.896, 5.853, 22.049], [3.868, 3.88, 23.426], [5.86, 3.899, 24.75], [5.821, 5.846, 26.199], [3.87, 5.822, 27.583], [0.015, 0.026, 28.969], [1.948, 0.003, 30.376], [1.963, 1.96, 31.702], [0.032, 1.984, 33.057], [0.011, 3.879, 28.975], [1.976, 3.902, 30.35], [1.932, 5.849, 31.681], [0.009, 5.823, 33.036], [3.889, 7.777, 28.976], [5.86, 7.788, 30.345], [5.845, 1.963, 31.709], [3.87, 1.956, 33.086], [3.892, 3.932, 28.98], [5.832, 3.925, 30.319], [5.877, 5.845, 31.686], [3.896, 5.853, 33.064]]}, "superlattice_after_relaxing": {"cell_A": [[7.808, 0.0, 0.0], [0.0, 7.808, 0.0], [0.0, 0.0, 33.762]], "symbols": ["Ge", "Ge", "Ge", "Ge", "Ge", "Ge", "Ge", "Ge", "Ge", "Ge", "Ge", "Ge", "Ge", "Ge", "Ge", "Ge", "Ge", "Ge", "Ge", "Ge", "Ge", "Ge", "Ge", "Ge", "Ge", "Ge", "Ge", "Ge", "Ge", "Ge", "Ge", "Ge", "Ge", "Ge", "Ge", "Ge", "Ge", "Ge", "Ge", "Ge", "Ge", "Ge", "Ge", "Ge", "Ge", "Ge", "Ge", "Ge", "Ge", "Si", "Si", "Si", "Ge", "Ge", "Si", "Si", "Ge", "Si", "Si", "Si", "Si", "Si", "Si", "Ge", "Ge", "Si", "Ge", "Si", "Si", "Ge", "Ge", "Ge", "Si", "Si", "Si", "Ge", "Si", "Ge", "Ge", "Si", "Ge", "Si", "Si", "Si", "Ge", "Si", "Si", "Si", "Ge", "Si", "Ge", "Si", "Si", "Si", "Si", "Ge"], "positions_A": [[0.002, -0.001, 0.674], [1.943, -0.002, 2.139], [1.945, 1.952, 3.577], [0.0, 1.952, 5.024], [-0.0, -0.001, 6.459], [1.953, -0.001, 7.896], [1.952, 1.951, 9.336], [-0.0, 1.95, 10.778], [-0.0, 0.001, 12.225], [1.959, 0.002, 13.66], [1.961, 1.954, 15.1], [-0.003, 1.951, 16.521], [0.001, 3.906, 0.683], [1.946, 3.907, 2.141], [1.949, 5.857, 3.58], [-0.002, 5.856, 5.018], [-0.0, 3.905, 6.459], [1.952, 3.905, 7.897], [1.952, 5.857, 9.337], [0.0, 5.858, 10.78], [-0.0, 3.903, 12.216], [1.954, 3.902, 13.653], [1.957, 5.853, 15.092], [0.004, 5.857, 16.523], [3.902, 0.021, 0.712], [5.865, 0.005, 2.134], [5.863, 1.952, 3.58], [3.903, 1.952, 5.012], [3.904, 0.0, 6.454], [5.855, -0.0, 7.897], [5.856, 1.951, 9.337], [3.904, 1.952, 10.775], [3.905, 0.0, 12.213], [5.849, -0.001, 13.661], [5.848, 1.955, 15.096], [3.907, 1.975, 16.556], [3.902, 3.885, 0.71], [5.862, 3.9, 2.137], [5.858, 5.857, 3.57], [3.906, 5.857, 5.013], [3.904, 3.904, 6.454], [5.856, 3.904, 7.898], [5.856, 5.857, 9.338], [3.904, 5.856, 10.776], [3.904, 3.904, 12.213], [5.854, 3.905, 13.654], [5.851, 5.853, 15.099], [3.901, 5.832, 16.546], [0.0, 0.001, 17.967], [1.948, 0.003, 19.355], [1.957, 1.961, 20.683], [0.036, 1.985, 22.049], [0.016, 7.798, 23.382], [1.979, -0.0, 24.835], [1.932, 1.985, 26.188], [0.032, 1.959, 27.565], [0.002, 3.902, 17.961], [1.979, 3.9, 19.323], [1.937, 5.847, 20.66], [0.013, 5.82, 22.017], [0.04, 3.912, 23.406], [1.95, 3.903, 24.805], [1.985, 5.821, 26.181], [0.035, 5.851, 27.558], [3.905, 7.803, 17.978], [5.861, 7.787, 19.354], [5.85, 1.967, 20.705], [3.867, 1.957, 22.068], [3.887, 0.027, 23.407], [5.828, 0.004, 24.78], [5.878, 1.961, 26.209], [3.872, 1.988, 27.597], [3.902, 3.908, 17.959], [5.83, 3.925, 19.312], [5.871, 5.841, 20.682], [3.892, 5.851, 22.055], [3.865, 3.877, 23.428], [5.86, 3.899, 24.751], [5.819, 5.845, 26.202], [3.867, 5.819, 27.59], [0.019, 0.028, 28.969], [1.948, 0.004, 30.384], [1.961, 1.956, 31.72], [0.021, 1.957, 33.062], [0.013, 3.878, 28.979], [1.971, 3.903, 30.368], [1.924, 5.854, 31.698], [-0.003, 5.852, 33.049], [3.885, 7.777, 28.977], [5.86, 7.788, 30.332], [5.845, 1.954, 31.702], [3.882, 1.951, 33.082], [3.89, 3.933, 28.995], [5.837, 3.925, 30.326], [5.884, 5.856, 31.678], [3.908, 5.858, 33.046]]}, "run_times": ["r²SCAN+rVV10 relaxation of a strained layer in VASP, 2 runs (4 to 32 atoms): 132 to 866 s each on 16 vCPUs (AMD EPYC, Intel Xeon).", "r²SCAN and HSE06 levels of a strained layer in VASP, 2 runs (4 to 32 atoms): 148 to 1,775 s each on 16 vCPUs (AMD EPYC, Intel Xeon).", "r²SCAN levels of a strained layer, without and with spin–orbit coupling, in VASP, 2 runs (4 to 32 atoms): 67 to 713 s each on 16 vCPUs (AMD EPYC, Intel Xeon).", "r²SCAN relaxation of the superlattice in VASP (96 atoms): 961 s on 60 vCPUs (AMD EPYC)."]}